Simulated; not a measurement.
{"formula": "Na2PuCl5", "space_group": "Cmcm", "property": "magnetic ordering temperature, exchange couplings and magnons", "method": {"name": "r²SCAN+U (U = 1 eV on Pu) fit to collinear orders' energies, with a classical Monte Carlo", "program": "The DFT code and UppASD 6.0.2", "known_error": "Our tests had too few crystals with such spins to give its error."}, "notes": ["These values belong to the calculated collinear order, which may well not be the real one, and another order would have others.", "The couplings are from the energies of collinear orders, with the relaxed crystal held. 12 runs were made, in cells of up to 32 atoms. The k-meshes have 12 to 24 points.", "The Curie–Weiss temperature is much rougher than an ordering temperature, and can have the wrong sign where couplings compete.", "With the same couplings, quantum spins S would have mean-field and Curie–Weiss temperatures (S + 1)/S times as large as these classical ones.", "With a U the couplings and magnons may still be too strong. Classical spins order too low, which can hide that in the temperature.", "The remaining notes are on the crystal's structure and ground state.", "r²SCAN+U can choose the wrong magnetic order, or give one to a crystal that really has none."], "caution": "Some of these results are doubtful; see the notes after them.", "structure": {"cell": {"a": 5.404, "b": 13.54, "c": 13.726}, "sites": [["Na", "8f", 0, 0.1465, 0.0548], ["Pu", "4c", 0, 0.8091, 0.25], ["Cl", "4c", 0, 0.255, 0.25], ["Cl", "8f", 0, 0.0459, 0.6195], ["Cl", "8f", 0, 0.3086, 0.5852]], "relaxed_in": "r²SCAN+U (U = 1 eV on Pu)", "starting_structure": "a calculated one from the Alexandria database"}, "values": {"curie_temperature_K": null}, "ground_state": {"method": "r²SCAN+U", "program": "dft", "energy_above_hull_meV_per_atom": 50, "magnetic_order": "ferromagnetic", "kind_of_order_is_decided_in_this_method": false}, "notes_on_the_results": {"notes": ["Because of the f moments of Pu, none of the figures below is given as a value.", "They are fitted to E = −Σ J e·e over pairs of unit vectors, so a positive J favours parallel spins. There are 4 couplings, out to 8.6 Å, which take in those of longer bonds. The fit misses the energies by 0.00 meV per spin, where those energies span 0.94 meV per spin. The spins are Pu 5.0 μB, by the orders' net moments. Spin–orbit coupling is left out, and the functional describes the f moments of Pu badly, so what follows may be far from the truth.", "The chief couplings in meV, each with the first atom's number of such neighbours: Pu–Pu +0.46 (2 at 5.40 Å), 0.00 (4 at 7.29 Å), 0.00 (4 at 7.55 Å), 0.00 (2 at 8.59 Å).", "All of one atom's couplings add up to: Pu +0.96 meV.", "In the model this order is stable against every small turn, so no spiral, canting or other order lies lower.", "In a classical Monte Carlo (UppASD) it orders at 0.98 K, against 3.7 K in mean field. Its couplings of over a twentieth of the strongest join the spins only into chains. The Monte Carlo's figure then rests on what little holds the order together, and on the shape of the sample that was simulated, so it isn't given as a value. Whether and where the real crystal orders would also depend on quantum fluctuations and on the anisotropy, which is left out. The Curie–Weiss temperature is +3.7 K for these classical spins.", "Magnons, by UppASD's linear spin-wave theory without anisotropy: their band is 0.76 meV wide, and the stiffness D of ħω = Dq² is 0.59 meV Å², the geometric mean of three principal values that run from 0.20 to 5.4. That is an exchange stiffness A of 0.00 pJ/m.", "The remaining notes are on the crystal's structure and ground state.", "The ground state's moments on plutonium are the spins alone, without the orbital moments that spin–orbit coupling brings. The real moments on plutonium, and their order, may be quite different, or they may vanish.", "The magnetic order is undecided, since the lowest states are too close to rank with confidence."]}, "run_times": {"this_property": ["r²SCAN+U single point, 2 runs (16 atoms, 24 k-points, spin-polarised): 2.1 to 3.2 min each on 4 vCPUs (Intel Xeon).", "r²SCAN+U single point, 10 runs (32 atoms, spin-polarised): from 35 s to 1.9 min (both of those: 12 k-points) on 16 vCPUs (Intel Xeon), summing to 11 min.", "UppASD, classical Heisenberg Monte Carlo temperature scan with the model's ground state and spin waves (2 spins and 12 couplings per cell, supercells of some thousands of spins): 26 s on 16 vCPUs (AMD EPYC).", "Together these used 3.3 vCPU-hours."]}}